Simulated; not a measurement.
{"series": "Capture at the (-1/-2) level of Sn on a cation's site, in several hosts", "what_changes": "the host", "about": "These values are gathered from the members' own records, and the series may have further members that aren't given here. A pair of members is compared in the methods that have both. The methods disagree on it if two put it in opposite orders, each by more than any stated margin, and it's otherwise too close to tell if one is within that margin. Signs are counted likewise. A percentage is null where the mean size is within the margin. Agreement between methods doesn't show that they're right.", "quantities": [{"quantity": "the level above the valence band, in eV", "methods_and_checks": ["DFT, in supercells of 120 to 224 sites, with the screened hybrid HSE06, r²SCAN with 1/ε∞ of exact exchange (DD-r²SCAN), the middle-range hybrid HISS and plain r²SCAN. Each has its own band edges and its own curves, along the line between the two charges' minima. A small v is a vacancy. HSE06's levels passed their lab check, missing 55 measured ones, mostly in Si, Ge and GaN, by 0.13 eV on average (10% of the gap), while HISS's and r²SCAN's failed it. HSE06's differences within a host missed by 0.14 eV, nearly their own mean size, its only three in oxides were about 0.4 eV too shallow, and no gate oxide or silicon nitride was checked."], "members": [{"member": "Sn_La in hexagonal La₂O₃", "note": "-2 is never the stable charge. Its own record has further notes. It's outside the gap in r²SCAN.", "HSE06": 4.9, "DD-r²SCAN": 5.47, "HISS": 5.63, "r²SCAN": 4.25}, {"member": "Sn_Zr in monoclinic ZrO₂", "note": "-1 is never the stable charge.", "HSE06": 4.11, "DD-r²SCAN": 4.61, "HISS": 4.81, "r²SCAN": 3.49}, {"member": "Sn_Y in bixbyite Y₂O₃", "note": "It lies on site 1 of Y's 2 kinds (6 O at a mean 2.28 Å in the crystal). -2 is never the stable charge.", "HSE06": 5.38, "DD-r²SCAN": 6.1, "HISS": 6.05, "r²SCAN": 4.64}, {"member": "Sn_Hf in monoclinic HfO₂", "note": "-1 is never the stable charge.", "HSE06": 4.34, "DD-r²SCAN": 4.89, "HISS": 5.04, "r²SCAN": 3.63}, {"member": "Sn_Si in β-Si₃N₄", "note": "-1 is never the stable charge. Its own record has further notes. In Sn_Si(-2), Sn has left its site.", "HSE06": 3.32, "DD-r²SCAN": 3.99, "HISS": 4.01, "r²SCAN": 2.63}, {"member": "Sn_Si in orthorhombic Si₂N₂O", "note": "-1 is never the stable charge. Its own record has further notes.", "HSE06": 4.41, "DD-r²SCAN": 5.46, "HISS": 5.09, "r²SCAN": 3.81}, {"member": "Sn_Hf in hafnon, HfSiO₄", "note": "-1 is never the stable charge.", "HSE06": 5.05, "DD-r²SCAN": 5.92, "HISS": 5.79, "r²SCAN": 4.34}], "agreement": {"margin": 0.03, "all methods": {"on_each_member's_sign": {"agree": 7, "disagree": 0}, "on_each_pair's_order": {"agree": 20, "disagree": 0, "too_close_to_tell": 1}}, "DD-r²SCAN against HSE06": {"on_each_member's_sign": {"agree": 7, "disagree": 0}, "on_each_pair's_order": {"agree": 20, "disagree": 0, "too_close_to_tell": 1}, "mean_difference": 0.704, "mean_absolute_difference_as_percent_of_the_mean_size": 15.6, "mean_absolute_difference_in_changes_between_members_as_percent_of_their_mean_size": 28.3}, "HISS against HSE06": {"on_each_member's_sign": {"agree": 7, "disagree": 0}, "on_each_pair's_order": {"agree": 21, "disagree": 0}, "mean_difference": 0.701, "mean_absolute_difference_as_percent_of_the_mean_size": 15.6, "mean_absolute_difference_in_changes_between_members_as_percent_of_their_mean_size": 3.7}, "r²SCAN against HSE06": {"on_each_member's_sign": {"agree": 7, "disagree": 0}, "on_each_pair's_order": {"agree": 21, "disagree": 0}, "mean_difference": -0.674, "mean_absolute_difference_as_percent_of_the_mean_size": 15.0, "mean_absolute_difference_in_changes_between_members_as_percent_of_their_mean_size": 7.7}}}, {"quantity": "the mean of the two charges' relaxation energies, in eV", "methods_and_checks": ["DFT, in supercells of 120 to 224 sites, with the screened hybrid HSE06, r²SCAN with 1/ε∞ of exact exchange (DD-r²SCAN), the middle-range hybrid HISS and plain r²SCAN. Each has its own band edges and its own curves, along the line between the two charges' minima. A small v is a vacancy. These missed their lab check: 20 in HSE06, mostly in GaN, were too large by 0.17 eV on average (53% of their mean), as an offset and not a factor, though changes within a host were good to 28%."], "members": [{"member": "Sn_La in hexagonal La₂O₃", "note": "-2 is never the stable charge. Its own record has further notes. HSE06's, DD-r²SCAN's, HISS's and r²SCAN's rest on an extended curve.", "HSE06": 1.62, "DD-r²SCAN": 1.79, "HISS": 1.79}, {"member": "Sn_Zr in monoclinic ZrO₂", "note": "-1 is never the stable charge.", "HSE06": 1.08, "DD-r²SCAN": 1.13, "HISS": 1.21, "r²SCAN": 0.95}, {"member": "Sn_Y in bixbyite Y₂O₃", "note": "It lies on site 1 of Y's 2 kinds (6 O at a mean 2.28 Å in the crystal). -2 is never the stable charge. HSE06's, DD-r²SCAN's, HISS's and r²SCAN's rest on an extended curve.", "HSE06": 1.3, "DD-r²SCAN": 1.53, "HISS": 1.48, "r²SCAN": 1.24}, {"member": "Sn_Hf in monoclinic HfO₂", "note": "-1 is never the stable charge.", "HSE06": 1.14, "DD-r²SCAN": 1.2, "HISS": 1.27, "r²SCAN": 1.04}, {"member": "Sn_Si in β-Si₃N₄", "note": "-1 is never the stable charge. Its own record has further notes. In Sn_Si(-2), Sn has left its site.", "HSE06": 2.0, "DD-r²SCAN": 2.08, "HISS": 2.16, "r²SCAN": 1.9}, {"member": "Sn_Si in orthorhombic Si₂N₂O", "note": "-1 is never the stable charge. Its own record has further notes.", "HSE06": 2.0, "DD-r²SCAN": 2.13, "HISS": 2.18, "r²SCAN": 1.88}, {"member": "Sn_Hf in hafnon, HfSiO₄", "note": "-1 is never the stable charge.", "HSE06": 1.29, "DD-r²SCAN": 1.38, "HISS": 1.42, "r²SCAN": 1.21}]}, {"quantity": "the classical barrier to capturing an electron, in eV, where the level is in the gap and the curves give one under 2.5", "methods_and_checks": ["DFT, in supercells of 120 to 224 sites, with the screened hybrid HSE06, r²SCAN with 1/ε∞ of exact exchange (DD-r²SCAN), the middle-range hybrid HISS and plain r²SCAN. Each has its own band edges and its own curves, along the line between the two charges' minima. A small v is a vacancy. These missed their lab check: half of 16 in HSE06 were 0.12 to 2.3 eV where the measured activation energy is under 0.09, so a high one doesn't show that the real capture is slow."], "members": [{"member": "Sn_La in hexagonal La₂O₃", "note": "-2 is never the stable charge. Its own record has further notes. HSE06's, DD-r²SCAN's and HISS's rest on an extended curve."}, {"member": "Sn_Zr in monoclinic ZrO₂", "note": "-1 is never the stable charge. DD-r²SCAN's and HISS's rest on an extended curve.", "HSE06": 0.01, "DD-r²SCAN": 0.03, "HISS": 0.01, "r²SCAN": 0.02}, {"member": "Sn_Y in bixbyite Y₂O₃", "note": "It lies on site 1 of Y's 2 kinds (6 O at a mean 2.28 Å in the crystal). -2 is never the stable charge. DD-r²SCAN's rests on an extended curve."}, {"member": "Sn_Hf in monoclinic HfO₂", "note": "-1 is never the stable charge.", "HSE06": 0.02, "DD-r²SCAN": 0.08, "HISS": 0.02, "r²SCAN": 0.0}, {"member": "Sn_Si in β-Si₃N₄", "note": "-1 is never the stable charge. Its own record has further notes. In Sn_Si(-2), Sn has left its site.", "HSE06": 0.07, "DD-r²SCAN": 0.01, "HISS": 0.05, "r²SCAN": 0.09}, {"member": "Sn_Si in orthorhombic Si₂N₂O", "note": "-1 is never the stable charge. Its own record has further notes.", "HSE06": 0.03, "HISS": 0.04, "r²SCAN": 0.0}, {"member": "Sn_Hf in hafnon, HfSiO₄", "note": "-1 is never the stable charge.", "r²SCAN": 0.04}]}, {"quantity": "the classical barrier to capturing a hole, in eV, where the level is in the gap and the curves give one under 2.5", "methods_and_checks": ["DFT, in supercells of 120 to 224 sites, with the screened hybrid HSE06, r²SCAN with 1/ε∞ of exact exchange (DD-r²SCAN), the middle-range hybrid HISS and plain r²SCAN. Each has its own band edges and its own curves, along the line between the two charges' minima. A small v is a vacancy. These missed their lab check: half of 16 in HSE06 were 0.12 to 2.3 eV where the measured activation energy is under 0.09, so a high one doesn't show that the real capture is slow."], "members": [{"member": "Sn_La in hexagonal La₂O₃", "note": "-2 is never the stable charge. Its own record has further notes. HSE06's is over 2.5."}, {"member": "Sn_Zr in monoclinic ZrO₂", "note": "-1 is never the stable charge."}, {"member": "Sn_Y in bixbyite Y₂O₃", "note": "It lies on site 1 of Y's 2 kinds (6 O at a mean 2.28 Å in the crystal). -2 is never the stable charge. HSE06's is over 2.5."}, {"member": "Sn_Hf in monoclinic HfO₂", "note": "-1 is never the stable charge. HSE06's is over 2.5."}, {"member": "Sn_Si in β-Si₃N₄", "note": "-1 is never the stable charge. Its own record has further notes. In Sn_Si(-2), Sn has left its site. HSE06's is not found, as too few points count."}, {"member": "Sn_Si in orthorhombic Si₂N₂O", "note": "-1 is never the stable charge. Its own record has further notes. HSE06's is not found, as too few points count."}, {"member": "Sn_Hf in hafnon, HfSiO₄", "note": "-1 is never the stable charge. HSE06's is over 2.5."}]}]}